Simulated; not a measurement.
{"formula": "Co3V(PO4)4", "space_group": "Pm", "property": "relaxed structure and formation energy", "method": {"name": "r²SCAN+U (U = 2.3 eV on Co and 1 eV on V)", "program": "dft", "known_error": "On oxides and halides with a U in our tests, it missed measured formation enthalpies by 0.03 eV per atom and volumes by 1% on average. Its competing phases and elements may have used any of our builds. Put on one zero, their energies agreed within 0.13 meV per atom in nine of ten, but about one magnetic run in fifty ended in another state."}, "notes": ["A learned potential took the relaxation's first steps, and DFT finished it. No distortion of lower symmetry was looked for, except any that an order of spins or orbitals brings, so the crystal may be unstable against one.", "The hull is built from a list of measured and predicted phases of these elements, in the same method. Most of those were relaxed by a learned potential and then loosely by DFT, which in a few left the potential's cell as it was.", "The energies of the metals with a U, and of O₂, F₂ and Cl₂, each have a shift that is fitted to measured formation enthalpies.", "A label such as Co1 counts that element's sites, in the structure's order.", "The formation energy is relative to Co's fitted energy, V's fitted energy, black P (measured enthalpies usually start from red P or else from white P, which lies higher) and O₂'s fitted energy.", "In our tests on oxides, the gap in r²SCAN with a U missed measured ones by 0.5 eV on average, and was about as often too wide as too narrow.", "r²SCAN+U can choose the wrong magnetic order, or give one to a crystal that really has none."], "caution": "Some of these results are doubtful; see the notes after them.", "values": {"formation_energy_eV_per_atom": -2.087, "energy_above_hull_meV_per_atom": 78, "band_gap_eV": 0.6, "gap_is_direct": false, "least_direct_gap_eV": 0.68, "density_g_per_cm3": 3.75, "volume_Å3_per_atom": 11.23, "magnetic_order": "ferrimagnetic", "kind_of_order_is_decided_in_this_method": false, "net_moment_μB_per_formula_unit": 2.0, "dimensions_of_bonding": 3, "is_polar": true, "nearest_neighbours_Å": {"P–O": 1.49, "V–O": 1.81, "Co–O": 1.83}, "neighbours": {"Co1": "6 O (2 at 1.83 to 1.85 and 4 at 2.11 to 2.15 Å, the nearest two 173° apart) [CoO₆ octahedron, uneven bonds, angles 68 to 107°]", "Co2": "6 O at 1.96 to 2.19 Å [CoO₆ octahedron, uneven bonds, angles 68 to 110°]", "Co3": "6 O at 1.95 to 2.14 Å [CoO₆ octahedron, uneven bonds, angles 68 to 119°]", "V": "6 O at 1.81 to 2.04 Å [VO₆ octahedron, uneven bonds, angles 72 to 110°]", "P1, P2, P3 and P4": "4 O at 1.49 to 1.58 Å", "O1, O2, O3, O4, O6 and O8": "1 P at 1.49 to 1.55 Å and 1 Co at 1.83 to 2.01 Å (P–O–Co 130 to 139°)", "O5 and O7": "1 P at 1.54 to 1.57 Å and 1 V at 1.81 to 1.85 Å (P–O–V 141 to 148°)", "O9 and O12": "1 P at 1.56 to 1.57 Å, 1 V at 2.00 to 2.04 Å and 1 Co at 2.11 to 2.19 Å", "O10 and O11": "1 P at 1.54 to 1.58 Å and 2 Co at 1.96 to 2.15 Å"}, "shortest_distances_of_other_pairs_Å": {"Co–Co": 3.71, "Co–V": 3.72}, "lowest_mixture_of_other_formulas": [{"formula": "Co2P2O7", "space_group": "P2_1/c", "share_of_atoms": 0.688, "formation_energy_eV_per_atom": -2.133, "structure_is_from": "the Materials Project"}, {"formula": "VO(PO4)", "space_group": "P4/n", "share_of_atoms": 0.292, "formation_energy_eV_per_atom": -2.397, "structure_is_from": "the Materials Project"}, {"formula": "O2", "share_of_atoms": 0.021}], "energy_above_that_mixture_meV_per_atom": 78}, "structure": {"cell": {"a": 4.78, "b": 5.791, "c": 9.737, "beta": 91.52}, "sites": [["Co", "1a", 0, 0, 0], ["Co", "1a", 0.4108, 0, 0.5078], ["Co", "1b", 0.5277, 0.5, 0.0488], ["V", "1b", 0.9307, 0.5, 0.5476], ["P", "1a", 0.5573, 0, 0.1809], ["P", "1a", 0.8743, 0, 0.6846], ["P", "1b", 0.0712, 0.5, 0.8702], ["P", "1b", 0.3434, 0.5, 0.3698], ["O", "1a", 0.1853, 0, 0.6724], ["O", "1a", 0.2422, 0, 0.1513], ["O", "1a", 0.6194, 0, 0.3318], ["O", "1a", 0.7983, 0, 0.838], ["O", "1b", 0.1213, 0.5, 0.7113], ["O", "1b", 0.3011, 0.5, 0.2169], ["O", "1b", 0.6572, 0.5, 0.4096], ["O", "1b", 0.7588, 0.5, 0.8872], ["O", "2c", 0.1893, 0.298, 0.4434], ["O", "2c", 0.2255, 0.2937, 0.9384], ["O", "2c", 0.7025, 0.2078, 0.1055], ["O", "2c", 0.7299, 0.2116, 0.6128]], "relaxed_in": "r²SCAN+U (U = 2.3 eV on Co and 1 eV on V)", "before_relaxation": {"source": "a calculated one from the Alexandria database", "space_group": "Pm", "cell": {"a": 4.852, "b": 5.889, "c": 9.863, "beta": 91.27}, "sites": [["Co", "1a", 0, 0, 0], ["Co", "1a", 0.4172, 0, 0.5073], ["Co", "1b", 0.5268, 0.5, 0.051], ["V", "1b", 0.933, 0.5, 0.5497], ["P", "1a", 0.5531, 0, 0.1792], ["P", "1a", 0.8777, 0, 0.6829], ["P", "1b", 0.068, 0.5, 0.8739], ["P", "1b", 0.3483, 0.5, 0.3713], ["O", "1a", 0.1859, 0, 0.6672], ["O", "1a", 0.2403, 0, 0.1482], ["O", "1a", 0.609, 0, 0.33], ["O", "1a", 0.8086, 0, 0.8365], ["O", "1b", 0.1159, 0.5, 0.7152], ["O", "1b", 0.3051, 0.5, 0.219], ["O", "1b", 0.6595, 0.5, 0.4098], ["O", "1b", 0.757, 0.5, 0.8912], ["O", "2c", 0.1932, 0.2992, 0.4442], ["O", "2c", 0.2223, 0.295, 0.9394], ["O", "2c", 0.6986, 0.2063, 0.1057], ["O", "2c", 0.7303, 0.2092, 0.6125]]}}, "notes_on_the_results": {"notes": ["Through their 6 O, Co1 and Co3 each share an edge with 1 P, and corners with 4 Co (Co–O–Co 129 to 131°) and 4 P. Through its 6 O, Co2 shares an edge with 1 P, and corners with 4 V and 4 P. Through its 6 O, V shares an edge with 1 P, and corners with 4 Co and 4 P. Through its 4 O, each P shares edges with 0 to 1 Co and 0 to 1 V, and corners with 2 to 4 Co and 0 to 2 V.", "No other structure of this formula was found to lie lower.", "Occupations of the d shells' natural orbitals, out of 1 for each spin, with U = 2.3 eV on Co and 1 eV on V: Co1, majority 1.00 × 3, 0.99, 0.98 and minority 1.00, 0.31, 0.25, 0.17, 0.16; Co2, majority 1.00 × 3, 0.99 × 2 and minority 0.98 × 2, 0.12, 0.08, 0.04; Co3, majority 1.00 × 3, 0.99 × 2 and minority 1.00, 0.30 × 2, 0.13 × 2; V, majority 0.98, 0.32, 0.26, 0.25, 0.24 and minority 0.28, 0.26, 0.19, 0.17, 0.11.", "The electrons with a U may settle in several states, and this is the lowest that a search found in this cell.", "The band gap runs from the top of the valence bands at the zone-boundary point k = (0, 0.5, 0.5) in the minority spin to the bottom of the conduction bands at the zone-boundary point k = (0.5, 0, −0.5) in the other. The least direct gap within one spin lies at the zone-boundary point k = (0.5, 0, 0). Here k is in the reciprocal axes of the conventional cell."]}, "run_times": {"relaxation_and_ground_state": ["The learned potential PET-OMat, first guess at the structure, which DFT may not use (24 atoms): 22 s on 4 vCPUs (AMD EPYC).", "r²SCAN+U single point, 6 runs (24 atoms): from 22 s (72 k-points, light settings) to 87 s (36 k-points, spin-polarised) on 4 vCPUs (AMD EPYC), summing to 4.8 min.", "r²SCAN+U single point, 55 runs (spin-polarised): from 25 s (24 atoms, 72 k-points, light settings) to 2.4 min (48 atoms, 84 k-points) on 16 vCPUs, summing to 41 min.", "r²SCAN+U search for the lowest filling of the orbitals, 2 runs (24 atoms, 12 k-points, spin-polarised, light settings): 74 s to 29 min each on 4 vCPUs (AMD EPYC).", "r²SCAN+U relaxation, 5 runs: from 26 s (24 atoms, 168 k-points, 2 steps) to 4.0 min (24 atoms, 144 k-points, spin-polarised, 16 steps) on 16 vCPUs (AMD EPYC), summing to 8.8 min.", "r²SCAN+U single point with band energies, 2 runs (24 atoms, 168 k-points, spin-polarised): 39 s (bands at 41 k-points) and 87 s (bands at 162 k-points) on 16 vCPUs (AMD EPYC).", "Together these used 16 vCPU-hours."]}}